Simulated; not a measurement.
{"formula": "Rb2Mg(H2P2O7)2·2H2O", "space_group": "P-1", "property": "Seebeck coefficient against doping and temperature", "of": {"carriers": "holes"}, "method": {"name": "Boltzmann equation at a constant relaxation time, on r²SCAN's bands with spin–orbit coupling", "program": "The DFT code and BoltzTraP2 26.3.1", "known_error": "In our only tests with gaps over 1 eV in r²SCAN, on three oxides and TiCoSb, whose gaps reach 2.2 eV, it fell short of all 14 measured coefficients, typically by a third."}, "notes": ["BoltzTraP2 interpolated the bands from 185 k-points that symmetry leaves distinct, and misses further points near the edges by about 1 meV.", "Each mass is that of one parabolic band with as many holes and the same conductivity or Seebeck coefficient.", "The values without an axis are for grains of all orientations side by side. In so low a symmetry the axes are the conductivity's principal ones, which are found anew at each doping and temperature.", "While one sign of carrier conducts, the coefficient depends on how the relaxation time changes with energy, and not on its length. The second set of values has scattering in proportion to the density of states, which in doped crystals missed measurements by more, nearly always falling short, and sometimes had the wrong sign.", "Doping only moves the Fermi level in the static crystal's bands, which is crude at 10²¹ per cm³. Phonon drag and polarons are left out, and whether the crystal can be so doped or so heated isn't calculated.", "The remaining notes are on the crystal's structure and ground state.", "The gap in r²SCAN is typically 20 to 30% too narrow, by our tests."], "caution": "Some of these results are doubtful; see the notes after them.", "structure": {"cell": {"a": 6.925, "b": 7.403, "c": 7.76, "alpha": 81.58, "beta": 70.35, "gamma": 85.1}, "sites": [["Rb", "2i", 0.3979, 0.7763, 0.2114], ["Mg", "1a", 0, 0, 0], ["H", "2i", 0.1233, 0.1852, 0.6459], ["H", "2i", 0.121, 0.3185, 0.7877], ["H", "2i", 0.2411, 0.4611, 0.0389], ["H", "2i", 0.4231, 0.2338, 0.4165], ["P", "2i", 0.1548, 0.2328, 0.2563], ["P", "2i", 0.2618, 0.6919, 0.7456], ["O", "2i", 0.0626, 0.2073, 0.7749], ["O", "2i", 0.087, 0.7273, 0.6473], ["O", "2i", 0.1857, 0.1136, 0.1078], ["O", "2i", 0.2339, 0.1564, 0.411], ["O", "2i", 0.2418, 0.4983, 0.842], ["O", "2i", 0.2504, 0.4231, 0.1686], ["O", "2i", 0.2469, 0.8373, 0.8654], ["O", "2i", 0.4551, 0.7088, 0.5689]], "relaxed_in": "r²SCAN", "starting_structure": "a calculated one from the Materials Project"}, "values": {"net_doping_per_cm3": [1e+18, 1e+19, 1e+20, 1e+21], "seebeck_coefficient_microvolt_per_K": {"300 K": [782, 583, 385, 184], "600 K": [818, 619, 421, 220], "900 K": [842, 644, 446, 246]}, "seebeck_coefficient_with_scattering_by_density_of_states_microvolt_per_K": {"300 K": [794, 596, 398, 203], "600 K": [840, 641, 443, 243], "900 K": [869, 671, 473, 274]}, "seebeck_coefficient_by_axis_microvolt_per_K": {"best conducting": {"300 K": [770, 572, 373, 171], "600 K": [816, 618, 419, 221], "900 K": [854, 655, 457, 259]}, "second": {"300 K": [799, 600, 402, 202], "600 K": [821, 622, 423, 220], "900 K": [828, 630, 431, 228]}, "third": {"300 K": [776, 578, 380, 179], "600 K": [814, 616, 417, 215], "900 K": [846, 648, 450, 251]}}, "conductivity_over_relaxation_time_1e18_per_ohm_m_s": {"300 K": [0.00063, 0.0062, 0.062, 0.55], "600 K": [0.0004, 0.004, 0.04, 0.37], "900 K": [0.00032, 0.0032, 0.031, 0.3]}, "conductivity_over_relaxation_time_by_axis_1e18_per_ohm_m_s": {"best conducting": {"300 K": [0.00089, 0.0089, 0.088, 0.78], "600 K": [0.00053, 0.0053, 0.053, 0.49], "900 K": [0.00043, 0.0043, 0.043, 0.41]}, "second": {"300 K": [0.00068, 0.0068, 0.068, 0.63], "600 K": [0.00048, 0.0048, 0.048, 0.46], "900 K": [0.00037, 0.0037, 0.037, 0.35]}, "third": {"300 K": [0.0003, 0.003, 0.03, 0.26], "600 K": [0.00019, 0.0019, 0.018, 0.17], "900 K": [0.00015, 0.0015, 0.015, 0.14]}}, "fermi_level_below_the_valence_band_top_eV": {"300 K": [-0.2, -0.14, -0.08, -0.02], "600 K": [-0.43, -0.31, -0.19, -0.07], "900 K": [-0.67, -0.49, -0.31, -0.13]}, "conductivity_mass_in_electron_masses": {"300 K": [45, 45, 46, 51], "600 K": [70, 71, 71, 76], "900 K": [89, 89, 90, 94]}, "seebeck_mass_in_electron_masses": {"300 K": [9.3, 9.3, 9.2, 8.3], "600 K": [6.2, 6.2, 6.1, 5.7], "900 K": [5.0, 5.0, 5.0, 4.7]}, "highest_power_factor_over_relaxation_time_1e10_W_per_m_K2_s": {"300 K": 1.9, "600 K": 1.8, "900 K": 1.8}, "doping_at_that_power_factor_per_cm3": {"300 K": 9e+20, "600 K": 1e+21, "900 K": 1e+21}, "seebeck_coefficient_at_that_power_factor_microvolt_per_K": {"300 K": 194, "600 K": 220, "900 K": 246}, "gap_of_these_bands_eV": 6.14}, "ground_state": {"method": "r²SCAN", "program": "dft", "energy_above_hull_meV_per_atom": 0, "magnetic_order": "none"}, "notes_on_the_results": {"notes": ["The holes are so heavy that they may hop rather than move in bands, which the calculation assumes.", "The bands have a gap of 6.14 eV, against a gap of 6.14 eV without spin–orbit coupling.", "Within 0.3 eV of their top, the valence bands have maxima at the zone-boundary point k = (0, 0.5, 0.5) (one valley), at the zone-boundary point k = (0.5, 0, 0) (one valley, 0.05 eV lower) and at the zone-boundary point k = (0.5, 0, 0) (one valley, 0.22 eV lower). Here k is in the reciprocal axes of the conventional cell. Valleys with a barrier of under 15 meV between them count as one.", "The highest power factor is sought among the dopings of 10¹⁷ to 10²¹ per cm³ that give the coefficient the carriers' own sign, and leave the Fermi level within 0.5 eV of the gap. At 600 and 900 K it is still rising at one of those limits."]}, "run_times": {"this_property": ["r²SCAN+SOC single point with band energies, 3 runs (31 atoms, 36 k-points): from 45 s (bands at 53 k-points) to 66 s (bands at 111 k-points) on 16 vCPUs (AMD EPYC), summing to 2.7 min.", "BoltzTraP2, band interpolation and Boltzmann transport (31 atoms, 15 bands, 185 irreducible k-points): 7 s on 4 vCPUs (AMD EPYC).", "BoltzTraP2, band interpolation and search for valleys (31 atoms, 15 bands, 185 irreducible k-points): 4 s on 4 vCPUs (AMD EPYC).", "Together these used 44 vCPU-minutes."]}}